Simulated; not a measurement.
{"formula": "VPt6Ag", "space_group": "P4/mmm", "property": "orbital make-up of the electronic states", "method": {"name": "r²SCAN, with Löwdin's projections of the states", "program": "our DFT code", "known_error": "In our tests on 61 crystals, our DFT code and VASP agreed within 0.05 eV on a centre and 1 point on a share nine times in ten, but another choice of orbitals often changes a share by 10 to 60% of itself, and typically moves a centre by 0.1 eV, or by 0.3 for an early metal's d and 0.7 for a metal's p."}, "notes": ["Our DFT code projects the states on free atoms' orbitals, made orthogonal by Löwdin's method, and our own script averages over energy, so counts and shares are approximate.", "A shell's centre is the mean energy of the middle 80% of its filled states, over all its element's atoms, and its marks are the means around their 10% and 90% points. Its count includes its share of the bonds, so a formally empty shell has one too.", "Energies are from the Fermi level, and states are counted down to −12 eV, or −17 for V 3d. A shell may have gaps between its marks, so its centre is a mean and needn't be a level. Weight in a distant band can pull a mark far out, and the centre too.", "Densities of states are of both spins, and are converged to about 5%, except beside narrow peaks and in dips. Those at the Fermi level are averaged over about 0.1 eV, so beside a steep edge they take in its tail.", "The rest of the states lies in shells that aren't named, such as most elements' outer s, or in no orbital, as between the atoms. Most metals' empty p shells aren't projected on, so their neighbours' counts and shares take in part of that weight.", "These states are calculated without spin–orbit coupling, which would split Pt 5d.", "The remaining notes are on the crystal's structure and ground state.", "r²SCAN can give a metal moments that are too large, or that the real one lacks, and can choose the wrong order."], "structure": {"cell": {"a": 3.928, "c": 7.841}, "sites": [["V", "1a", 0, 0, 0], ["Pt", "1c", 0.5, 0.5, 0], ["Pt", "1d", 0.5, 0.5, 0.5], ["Pt", "4i", 0, 0.5, 0.2382], ["Ag", "1b", 0, 0, 0.5]], "relaxed_in": "r²SCAN", "starting_structure": "a calculated one from the Alexandria database"}, "values": {"filled_shells": {"V 3d": {"electrons_per_atom": 3.7, "centre_eV": -2.47, "lower_mark_eV": -5.8, "upper_mark_eV": -0.3}, "Pt 5d": {"electrons_per_atom": 8.9, "centre_eV": -3.51, "lower_mark_eV": -6.1, "upper_mark_eV": -1.0}, "Ag 4d": {"electrons_per_atom": 9.8, "centre_eV": -4.39, "lower_mark_eV": -6.1, "upper_mark_eV": -1.9}}, "states_at_the_fermi_level_per_eV_per_atom": 1.05, "mean_states_per_eV_per_atom_in_ranges_from_the_fermi_level": {"−1.5 to 0 eV": 0.97, "−0.3 to 0 eV": 0.99, "0 to 0.3 eV": 0.86, "0 to 1.5 eV": 0.73}, "shares_at_the_fermi_level_percent": {"Pt 5d": 70, "V 3d": 21, "Ag 4d": 2, "the rest": 7}, "states_at_the_fermi_level_per_eV_per_atom_of_its_element": {"V 3d": 1.72, "Pt 5d": 0.97, "Ag 4d": 0.17}}, "ground_state": {"method": "r²SCAN", "program": "our DFT code", "energy_above_hull_meV_per_atom": 9, "magnetic_order": "antiferromagnetic"}, "notes_on_the_results": {"notes": ["Within 1.5 eV of the Fermi level the density of states, per eV and atom and averaged over about 0.1 eV, is highest (1.36) at the lower end of that range. Within 1.5 eV of the Fermi level it is lowest (0.54) at +0.45 eV."]}, "run_times": {"this_property": ["Our DFT code, r²SCAN single point with density of states (16 atoms, 7×7×7 k-mesh, 13×13×13 k-mesh for the density of states, spin-polarised): 2.1 min on 16 vCPUs (AMD EPYC)."]}}